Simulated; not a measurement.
{"material": "amorphous Mo₆₈Ta₂₆Si₆", "nominal_atomic_percent": {"Mo": 68.0, "Si": 6.0, "Ta": 26.0}, "how_its_cells_were_made": "The learned potential PET-MAD-S 1.6 cooled 6 melts of about 100 atoms (starting temperature 2800 to 3400 K) at 30 to 100 K/ps, with its pressure corrected to DFT's, to 45% of their starting temperature, and then to 300 K in a few ps. VASP, in r²SCAN at one k-point, without spin, then relaxed each glass's atoms and volume at 0 K. So fast a quench leaves more disorder than a real glass has, and the composition may really crystallise or unmix.", "cells": 6, "density": {"method": "The volume that VASP's r²SCAN gave after the learned potential's quench.", "known_error": "Against 31 measured amorphous metals it was 3% high on average, and its root-mean-square error in a change was 9%.", "g_per_cm3": 11.5}, "resistivity": {"method": "Calculated by the Kubo–Greenwood formula, in r²SCAN without spin, by our plane-wave PAW DFT code, at 500 eV on a shifted 3×3×3 mesh. The formula's delta function is broadened to a half-width of 0.1 eV at 1/e of its height. The cells' conductivities are averaged over the axes and then over the cells. The structure is VASP's relaxed one, with no thermal motion, so the temperature enters only by the Fermi function. Spin–orbit coupling, localisation beyond the cell, and a real sample's impurities, voids and surfaces are left out.", "known_error": "It narrowly missed our bar on 93 measured amorphous metals with under 40% of Mn, Fe and Co. It was about 10% low on average, and the root-mean-square error of the logarithm was 26% (32% among films), against 53% for one constant. By a split made afterwards, the 71 that are based on transition metals give 21% against 28%, with 83% of clearly different pairs in the right order, where our bar is 85%. All ten that measure over 300 µΩ cm came out at 0.4 to 0.7 of that. Only one of the 93 held nitrogen, and none was a boride or phosphide of an early transition metal.", "numerical_tests": "In tests on other cells, a 4×4×4 mesh moved seven resistivities by −2 to +7%. In PBEsol, 200 atoms moved three glasses' by about 1%, and raised a better conductor's by 19%. Our own sum on VASP's matrix elements agreed within 3% in three cells, in r²SCAN and PBEsol.", "cautions": ["Some of these results are doubtful; see the notes after them."], "at_300_k_microohm_cm": 121.0, "its_standard_error_over_the_cells": 1.0, "by_cell_microohm_cm": {"1": 122.0, "2": 119.0, "3": 117.0, "4": 120.0, "5": 122.0, "6": 127.0}, "at_other_broadenings_microohm_cm": {"0.05 eV": 122.0, "0.2 eV": 119.0, "0.4 eV": 117.0}, "notes_on_the_results": {"cautions": ["In cells 2 and 4, Bragg reflections are stronger than in most of our glasses, and such partial order can lower the resistivity.", "Among the checked alloys that were calculated at 100 to 200 µΩ cm, one constant did as well as this method (22%), so a small difference from another such alloy may not be real."]}}, "thermal_conductivity": {"method": "The electrons' part is from the same Kubo–Greenwood sums, in r²SCAN without spin, by our plane-wave PAW DFT code. The vibrations' part is by the harmonic theory of Allen and Feldman, in r²SCAN without spin, by our plane-wave PAW DFT code. That relaxed the atoms of cells 1 and 2 again, and found the force constants by perturbation theory, at 500 eV and Γ with the levels smeared by 0.2 eV. They were interpolated to 4×4×4 wavevectors, and the theory's delta function was given a standard deviation of 0.53 meV. The structure is frozen at every temperature. Anharmonicity and the long free paths of sound waves are left out.", "known_error": "It failed our check on 17 totals from laboratories, with a root-mean-square error of the logarithm of 44%, against 42% for a guess from one resistivity for all. Without one paper's three Fe–Sn films, whose values are indirect, those are 27 and 39%. By a split made afterwards, the seven non-magnetic ones, all bulk glasses of Zr or Pd, give 9 and 15%, but are too few to judge by. The electrons' part has the resistivity's error. In five non-magnetic glasses the vibrations' part was 0.4 to 0.8 of what the measured total leaves after the Wiedemann–Franz law. Only room temperature was compared.", "total_at_300_k_w_per_m_k": 6.66, "electrons_part_at_300_k_w_per_m_k": 6.05, "their_lorenz_number_v2_per_k2": 2.44e-08, "vibrations_part_at_300_k_w_per_m_k": 0.62, "total_by_temperature_w_per_m_k": {"100 K": 2.5, "150 K": 3.58, "200 K": 4.62, "250 K": 5.64, "300 K": 6.66, "400 K": 8.72, "500 K": 10.8, "600 K": 12.9}}, "thermopower": {"method": "The same Kubo–Greenwood sums, in r²SCAN without spin, by our plane-wave PAW DFT code.", "known_error": "It isn't converged in the mesh or the broadening, and halving or doubling that flipped its sign in about a third of 270 alloys. In three papers' nine glasses, eight of them based on Ca or Ga, its sign was right, and its root-mean-square error was 4 µV/K, against 6 for guessing zero. It didn't follow their changes with composition.", "at_300_k_microvolt_per_k": 0.1, "its_standard_error_over_the_cells": 1.0, "at_other_broadenings_microvolt_per_k": {"0.05 eV": -0.2, "0.2 eV": 0.2}}, "density_of_states": {"method": "Our sums over the same levels, in r²SCAN without spin, by our plane-wave PAW DFT code, each broadened by exp(−x²/s²) with s = 0.15 eV, and counting both spins.", "known_error": "It wasn't checked against measurements. A measured Sommerfeld coefficient is larger than the bare one, by the electrons' coupling to vibrations and spins.", "at_the_fermi_level_per_ev_and_atom": 0.78, "bare_sommerfeld_coefficient_mj_per_k2_and_mole_of_atoms": 1.8, "by_depth_below_the_fermi_level_per_ev_and_atom": {"0.5 eV": 0.89, "1 eV": 1.0, "1.5 eV": 1.12, "2 eV": 1.24, "2.5 eV": 1.32, "3 eV": 1.17, "3.5 eV": 0.91, "4 eV": 0.95, "4.5 eV": 0.93, "5 eV": 0.5, "5.5 eV": 0.29, "6 eV": 0.18, "6.5 eV": 0.09, "7 eV": 0.05, "7.5 eV": 0.0, "8 eV": 0.0}}, "thermodynamics": {"method": "Our harmonic sums over the modes of cells 1 and 2, in r²SCAN without spin, by our plane-wave PAW DFT code, at constant volume and with no part for electrons or spins.", "known_error": "They weren't checked against measurements. They leave out anharmonicity, expansion, the glass transition and the configurational entropy.", "heat_capacity_j_per_g_k": {"100 K": 0.14, "150 K": 0.175, "200 K": 0.192, "250 K": 0.201, "300 K": 0.206, "400 K": 0.211, "500 K": 0.214, "600 K": 0.215}, "vibrational_entropy_at_300_k_j_per_k_and_mole_of_atoms": 34.2, "zero_point_energy_mev_per_atom": 30.8}, "notes_on_the_results": {"remarks": ["1 of the 6 melts showed Bragg peaks at first, and ended amorphous only when cooled again, faster."]}, "run_times": ["r²SCAN ground state and Kubo–Greenwood sums in our DFT code, 6 runs (100 atoms): 317 to 400 s each on 16 vCPUs (AMD EPYC).", "r²SCAN relaxation, perturbation theory and Allen–Feldman sums in our DFT code, 2 runs (100 atoms): 803 to 814 s each on 16 vCPUs (AMD EPYC)."]}